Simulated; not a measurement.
{"property": "formation energy and charge levels of a defect in a 2D semiconductor or insulator", "host": "monolayer MoSe₂ (2H)", "formula": "MoSe2", "defect": "an adatom of Te", "symbol": "Te_ad", "series": ["Adatoms on monolayer MoSe₂, with what is put in changing", "Monolayers with Te as an adatom, with the host changing"], "method": "Plane-wave PAW DFT in our DFT code, on a free-standing monolayer that repeats only in its plane, with no symmetry and no vibrations. r²SCAN+rVV10 made 76 rough relaxations in a cell of 48 sites at one k-point, from different sites, remade bonds, random moves and net spins, and from the lowest neutral shapes among 120 relaxations in a learned potential. The search had no starts from the learned potential PET-MAD. In 3,051 other cases its starts gave a neutral form over 0.1 eV (4% of a typical gap) below the other first starts' in 1.0%, and such a form of another defect in 2.4%. That test covered only neutral states. r²SCAN+rVV10 relaxed the lowest few at each charge in the main cell of 108 sites at Γ, and HSE06, which has no dispersion here, relaxed the lowest few of those, and each charge's shape at the next. r²SCAN+rVV10 also tried HSE06's lowest. rev-vdW-DF2 relaxed only r²SCAN+rVV10's lowest, or failing that HSE06's. Each of these three functionals has its own lattice, which is held. Forces were brought under 0.025 eV/Å. The charges from −2 to +2 were tried. The screened hybrid is a single point on HSE06's structure. It is r²SCAN with a share of exact exchange that follows the sheet's calculated screening, from 6% at short range to 100% at long range. Spin–orbit coupling is only in the values that name it, which are single points with any moment along the normal. Each listed charge's lowest state in the main cell was tested by our DFT code's search for lower electronic states. A charged cell is corrected to a lone defect by our own form of the dielectric-slab correction (after Komsa and others, Phys. Rev. X 4, 031044), with r²SCAN+rVV10's static polarisabilities and the far atoms' potentials.", "lab_check_and_known_error": "This kind missed its lab check for levels, sites and ionisation energies, and passed it for the type of doping. The levels were measured by tunnelling in Mo and W dichalcogenides on substrates, while these sheets are free, and are themselves uncertain by 0.1 to 0.35 eV. With spin–orbit shifts added, HSE06's one-electron levels missed 21 measured depths by 0.30 eV on average (14% of the gap, against a mark of 10%), mostly by being shallower, and ordered 87% of clearly different pairs rightly. Its charge transition levels missed 12 by 0.29 eV (15%), the screened hybrid's by 0.27 (14%), and both ordered only 55% rightly. HSE06 had the measured type of doping in 24 of 26 cases, and the site, shape or spin in 10 of 14, some of them measured on thicker crystals, and two hosts' ionisation energies missed by 3% on average. Before doubtful measurements were set aside those were 25 of 29, 10 of 15 and, for three hosts, 6%. No formation energy was checked against a measurement. In r²SCAN+rVV10, and mostly in Mo and W dichalcogenides, a cell about twice as large moved formation energies and levels by 0.02 eV on average (under 1% of the mean energy or gap), though a shallow carrier's can move by 0.2. In that functional VASP repeated 49 formation energies to 0.02 eV on average (0.7% of their mean size), and 99 levels to under 0.01 eV (0.3% of the gap). In 59 cases from across this kind, a search with three times the starts found an HSE06 state that was over 0.1 eV lower (4% of a typical gap) at 10 of 195 charges, by up to 0.85 eV, though at none in a Mo or W dichalcogenide.", "definitions": "A defect counts as named while its guests stay near their sites and no other atom leaves its own by most of a bond. Other defects of the same atoms, such as swaps, weren't searched in full. Charge transition levels are thermodynamic, between the lowest shapes and spins found at each charge, and include the weakly screened energy of charging a sheet in vacuum. Of the band gaps, only the screened hybrid's and G₀W₀'s have that energy too, so a level just beyond another method's edge (a negative depth) can be inside a free sheet's gap. The screened hybrid's depths can be a few tenths of an eV too large, as its gap is mostly wider than G₀W₀'s and lacks spin–orbit coupling. A substrate or a dielectric would narrow the gap, and make donors and acceptors shallower. A carrier spreads over the cell if its mean weight on the outer half of the atoms is over 60% of that on all. A charge that is only such a carrier isn't counted, and a method that doesn't hold a charge has no value for its levels. A defect that is positive at mid-gap acts as a donor, and one that is negative as an acceptor, while a neutral one may still be a deep trap. There two charges are given where a level lies within 0.1 eV, and a neutral defect's spread carrier counts as given up. The screening length is 2π times the in-plane polarisability. One-electron levels are Kohn–Sham eigenvalues above that method's valence band, aligned by the far atoms with no charge correction. They're among the ten bands on either side of the last filled one, less those that spread over the cell. Without spin or spin–orbit coupling each holds two electrons. HSE06's solid reservoirs have r²SCAN+rVV10's cells, which are scaled to its own minimum unless they hold layers, chains or molecules. In a limit that is rich in one of the host's elements, the monolayer sets the other's, and no further compound is considered. A method in which the monolayer is unstable against its elements has no such limits. Heights count from the bent sheet, and nearest atoms are in Å from the defect's middle, with z along the normal. Moments are Hirshfeld's. A small v is a vacancy.", "notes": ["At the charge +2, HSE06 didn't hold a further hole at the defect.", "In HSE06 the level to the charge -2 lies well inside the conduction band, and isn't listed.", "In the screened hybrid the charge +1 is stable over less than 0.15 eV, which is within the method's error.", "In the screened hybrid the charge -1 is stable over less than 0.15 eV, which is within the method's error."], "host_values": {"lattice_constants_Å": {"HSE06": [3.281], "r²SCAN+rVV10": [3.304], "rev-vdW-DF2": [3.304]}, "bonds_in_HSE06_Å": {"Mo–Se": [2.51]}, "band_gap_eV": {"HSE06": 1.98, "screened hybrid": 2.44, "r²SCAN+rVV10": 1.57, "rev-vdW-DF2": 1.49, "r²SCAN+rVV10 with spin–orbit coupling": 1.46, "G₀W₀ from r²SCAN, on HSE06's structure": 2.18}, "valence_band_from_the_vacuum_eV": {"HSE06": -5.72, "screened hybrid": -5.99, "r²SCAN+rVV10": -5.58, "rev-vdW-DF2": -5.53, "r²SCAN+rVV10 with spin–orbit coupling": -5.48}, "static_screening_length_in_r²SCAN+rVV10_Å": 49.5, "carriers_trapped_by_the_perfect_sheet": {"about": "In the same cells and methods, the sheet with no defect was searched for a pair of holes or of electrons that traps itself, from joined atoms and broken bonds, and in HSE06 for a single carrier, from a few distortions. A positive depth means that they are lower trapped than in the band, and a negative one that the state is metastable. No barrier to trapping was calculated, and none of this was checked against a measurement.", "states": [{"carriers": "an electron", "structure_in_HSE06": "No bond is made or broken. The largest moment is 0.53 μB, on Mo.", "transition": "(0/-1)", "below_the_conduction_band_eV": {"HSE06": -0.29, "screened hybrid": -0.07}}]}, "formation_energy_eV_per_formula_unit": {"HSE06": -2.31, "r²SCAN+rVV10": -2.05, "rev-vdW-DF2": -1.85}}, "formation_energy_when_neutral_eV": {"from solid Te (P3_121)": {"HSE06": 1.49, "r²SCAN+rVV10": 1.5, "rev-vdW-DF2": 1.47}}, "energy_released_as_the_free_neutral_atom_joins_the_sheet_eV": {"HSE06": 0.68, "r²SCAN+rVV10": 1.0, "rev-vdW-DF2": 1.17}, "charge_with_the_Fermi_level_at_mid_gap": {"HSE06": "0", "screened hybrid": "0", "r²SCAN+rVV10": "0", "rev-vdW-DF2": "0"}, "charges_stable_within_the_gap": {"HSE06": [0], "screened hybrid": [1, 0, -1]}, "charge_transition_levels": [{"transition": "(+1/0)", "from_the_vacuum_eV": {"HSE06": -5.92, "screened hybrid": -5.91, "r²SCAN+rVV10": -5.83, "rev-vdW-DF2": -5.8, "r²SCAN+rVV10 with spin–orbit coupling": -5.72}, "above_the_valence_band_eV": {"HSE06": -0.2, "screened hybrid": 0.08, "r²SCAN+rVV10": -0.25, "rev-vdW-DF2": -0.26, "r²SCAN+rVV10 with spin–orbit coupling": -0.24}, "below_the_conduction_band_eV": {"HSE06": 2.17, "screened hybrid": 2.36, "r²SCAN+rVV10": 1.82, "rev-vdW-DF2": 1.76, "r²SCAN+rVV10 with spin–orbit coupling": 1.7}}, {"transition": "(0/-1)", "from_the_vacuum_eV": {"HSE06": -3.54, "screened hybrid": -3.65, "r²SCAN+rVV10": -3.72, "rev-vdW-DF2": -3.84, "r²SCAN+rVV10 with spin–orbit coupling": -3.71}, "above_the_valence_band_eV": {"HSE06": 2.19, "screened hybrid": 2.33, "r²SCAN+rVV10": 1.86, "rev-vdW-DF2": 1.69, "r²SCAN+rVV10 with spin–orbit coupling": 1.77}, "below_the_conduction_band_eV": {"HSE06": -0.21, "screened hybrid": 0.1, "r²SCAN+rVV10": -0.29, "rev-vdW-DF2": -0.2, "r²SCAN+rVV10 with spin–orbit coupling": -0.3}, "notes_on_the_results": {"caution": ["In HSE06 and the screened hybrid the perfect sheet's own level for trapped electrons is deeper than this one or within 0.2 eV of it, so in this step the defect holds them little better, if at all."]}}], "agreement_of_the_methods": "HSE06, r²SCAN+rVV10 and rev-vdW-DF2 agree on the sign of the formation energy from the elements, and span 0.03 eV, or 2% of the largest. HSE06, screened hybrid, r²SCAN+rVV10 and rev-vdW-DF2 agree on its charge at mid-gap. From the vacuum, the 4 functionals' (+1/0) levels span 0.12 eV, or 6% of HSE06's gap. From the vacuum, the 4 functionals' (0/-1) levels span 0.30 eV, or 15% of HSE06's gap.", "states": [{"charge": 1, "method": "HSE06", "net_spin_μB": 1, "structure": "One Te lies 2.39 Å beyond the sheet's outer plane of atoms, in line with a site of Se along the normal, with 1 Se at 2.49 Å.", "largest_moments_μB": ["Te 0.65", "Mo 0.11"], "Bader_charges_e": ["Te +0.24"], "one_electron_levels_in_the_gap_eV": {"HSE06": ["1.57: up, empty, 35% on Mo, 33% on Se, 32% on Te", "0.23: down, empty, 56% on Te, 27% on Mo, 17% on Se", "1.70: down, empty, 37% on Mo, 33% on Se, 30% on Te"], "r²SCAN+rVV10 with spin–orbit coupling": ["0.04: empty", "1.30: empty", "1.37: empty"]}, "charge_correction_eV": 0.79, "nearest_atoms": ["Te 0.00 0.00 4.05", "Se 0.19 0.12 1.57", "Se -1.42 -2.73 1.67", "Se -3.08 0.14 1.67", "Se 1.87 -2.73 1.67", "Se -1.44 3.00 1.66"]}, {"charge": 0, "method": "HSE06", "net_spin_μB": 0, "structure": "One Te lies 2.40 Å beyond the sheet's outer plane of atoms, in line with a site of Se along the normal, with 1 Se at 2.46 Å.", "Bader_charges_e": ["Te -0.08"], "one_electron_levels_in_the_gap_eV": {"HSE06": ["0.13 (×2): filled, 56% on Te, 28% on Mo, 17% on Se"], "r²SCAN+rVV10 with spin–orbit coupling": ["0.24 (×2): filled"]}, "nearest_atoms": ["Te 0.00 0.00 4.04", "Se 0.00 0.00 1.58", "Se 1.65 2.84 1.65", "Se 3.29 0.00 1.65", "Se -1.65 2.84 1.65", "Se 1.64 -2.85 1.65", "Se -1.64 -2.85 1.65", "Se -3.29 0.00 1.65"]}, {"charge": -1, "method": "HSE06", "net_spin_μB": 1, "structure": "One Te lies 2.60 Å beyond the sheet's outer plane of atoms, in line with a site of Se along the normal, with 1 Se at 2.58 Å.", "largest_moments_μB": ["Te 0.34", "Mo 0.10", "Mo 0.10", "Mo 0.09"], "Bader_charges_e": ["Te -0.34"], "one_electron_levels_in_the_gap_eV": {"HSE06": ["0.52 (×2): up, filled, 76% on Te, 12% on Se, 11% on Mo", "1.58: up, filled, 40% on Mo, 32% on Se, 28% on Te", "0.65 (×2): down, filled, 77% on Te, 12% on Se, 11% on Mo"], "r²SCAN+rVV10 with spin–orbit coupling": ["0.18: filled", "0.28: filled", "0.60: filled", "0.71: filled", "1.32: filled"]}, "charge_correction_eV": 0.88, "nearest_atoms": ["Te 0.00 0.00 4.25", "Se 0.03 -0.05 1.68", "Se -1.61 2.78 1.66", "Se -3.24 -0.05 1.66", "Se 1.67 2.78 1.66", "Se -1.60 -2.89 1.66", "Se 3.31 -0.05 1.65", "Se 1.67 -2.89 1.65"]}], "run_times": ["r²SCAN+rVV10 single point in our DFT code (48 atoms): 16 s on 4 vCPUs (AMD EPYC).", "r²SCAN+rVV10 rough relaxations of the search, up to eight in turn, in our DFT code, 16 runs (49 atoms): 44 to 2,332 s each on 4 vCPUs (AMD EPYC, AMD EPYC 9755).", "relaxations with a learned potential, and not DFT (49 atoms): 6 s on one shared H100.", "r²SCAN+rVV10 single point in our DFT code, 6 runs (108 to 109 atoms): 37 to 271 s each on 16 vCPUs (AMD EPYC, AMD EPYC 9755).", "r²SCAN+rVV10 relaxation in our DFT code, 9 runs (109 atoms): 119 to 524 s each on 16 vCPUs (AMD EPYC 9755, Intel Xeon 6975P-C).", "HSE06 single point in our DFT code (108 atoms): 18 s on one H200.", "HSE06 relaxation in our DFT code, 13 runs (109 atoms): 13 to 42 s each on one H100.", "HSE06 search for a lower electronic state in our DFT code, 5 runs (109 atoms): 45 to 77 s each on one H100.", "r²SCAN+rVV10 search for a lower electronic state in our DFT code, 4 runs (109 atoms): 649 to 854 s each on 16 vCPUs (AMD EPYC 9755).", "screened hybrid single point in our DFT code (108 atoms): 23 s on one H200.", "screened hybrid single point with a search for a lower electronic state in our DFT code, 4 runs (109 atoms): 47 to 173 s each on one H100.", "rev-vdW-DF2 single point in our DFT code (108 atoms): 30 s on 16 vCPUs (AMD EPYC).", "rev-vdW-DF2 relaxation with a search for a lower electronic state in our DFT code, 4 runs (109 atoms): 115 to 347 s each on 16 vCPUs (AMD EPYC 9755, Intel Xeon 6975P-C).", "r²SCAN+rVV10 spin–orbit single point in our DFT code (108 atoms): 14 s on one H200.", "r²SCAN+rVV10 spin–orbit single point with a search for a lower electronic state in our DFT code, 4 runs (109 atoms): 24 to 46 s each on one H100."]}